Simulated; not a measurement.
{"molecule": "Ga(C5Me5)", "what": "The cross section and rate for the ionisation of (pentamethylcyclopentadienyl)gallium by electrons, with its polarisability, in the gas", "formula": "C10H15Ga", "ligands": {"C5Me5": "pentamethylcyclopentadienyl"}, "about": "Each species is calculated as one molecule in vacuum, in its lowest form found. Molecules are chosen to fill series, and some have never been made.", "series": ["The ions of M(C5Me5), in the gas", "The ions of GaX, in the gas", "The ions of Ga(C5Me5)Meₙ, in the gas"], "method": {"structure": "The lowest form found of the neutral, a singlet, from starts that the learned potential OrbMol-v2 proposed. It was relaxed in ωB97X-D3(BJ), in PySCF.", "cross_section": "The binary-encounter-Bethe (BEB) model of Kim and Rudd (Phys. Rev. A 50, 3954), a formula with no fitted constant, on the binding and kinetic energies of Hartree–Fock orbitals from PySCF 2.15.1. Those are in def2-TZVP. The level with the largest share (100%) of the orbital that ωB97X-D3(BJ)'s ion lacks is moved to ωB97M-V's vertical ionisation energy, as is any that lies above that, and the others keep Hartree–Fock's energies, which are often too deep. The rates depend strongly on those levels, so they're rougher than the peak. It's the total over all the ions that a collision gives, but leaves out excitation followed by autoionisation. Orbitals of like energies are listed together. Atoms beyond Ne have that basis uncontracted, and SBKJC core potentials, after Huo and Kim (Chem. Phys. Lett. 319, 576). Ionisation from those cores is left out.", "on_G₀W₀'s_levels": "The same sum, on ωB97X-D3(BJ)'s orbitals in that basis, with their binding energies from PySCF's G₀W₀ (density-fitted, by analytic continuation), and with no level moved. Each estimates a band of the photoelectron spectrum, without spin–orbit coupling, though beyond about 20 eV a real band often breaks up into satellites. Levels that DFT puts deeper than 40 eV only keep DFT's energies, and are marked so. A level's make-up is Löwdin's, in the free atoms' orbitals.", "dipole_and_polarisability": "ωB97M-V without its VV10 term, in PySCF, with all electrons in x2c-TZVPPall and diffuse functions. The polarisability is the electronic part alone, from the dipole in small static fields."}, "checks_against_measurements": ["On 13 measured peak cross sections of main-group molecules (etchants, CO2 and halides of Si, Ga, Ge and Sn), BEB on Hartree–Fock's levels is off by a mean of 1.54 Å² (20.6%), and it misses the limits that were set beforehand (20% in values, 50% in their differences, and 85% of those with the right sign). Its mean signed error is -9.8%, and its largest is 3.71 Å². Its differences between related molecules are 38% off, and 10 of the 11 that are clearly not zero have the right sign. On those 13, BEB on G₀W₀'s levels is off by 22.7%, and misses the limits too. On 7 more (alcohols, oxides of nitrogen and C2H2), which are too few to judge, the two are off by 12.5% and 20.6%, or 16.1% and 19.5% with a rough value for SiMe4.", "The rates, and the cross sections away from the peak, aren't checked.", "On 240 measured photoelectron bands up to 20 eV, of 50 small closed-shell molecules with no metal (matched in order), G₀W₀ is off by a mean of 0.24 eV (1.6%) and at most 1.0 eV, which passes the limit of 3% that was set beforehand. On 58 measured first bands of closed shells, many with heavy atoms, G₀W₀ is off by a mean of 0.15 eV (1.3%) and at most 0.5 eV, which passes the limit of 3% that was set beforehand. Radicals' aren't checked.", "On 16 measured polarisabilities (of hydrides, halides, three metallocenes and OsO4), ωB97M-V is off by a mean of 0.31 Å³ (3.6%), which passes the limit of 6% that was set beforehand, as do its trends. It had no case like this one, so this counts as unchecked."], "vertical_ionisation_energy_eV": {"ωB97M-V": 7.68, "PBE0-D3(BJ)": 7.61, "r²SCAN-D4": 7.56, "B2GP-PLYP-D3(BJ)": 7.76}, "Hartree–Fock_orbitals_[binding_eV,kinetic_eV,electrons]": [[8.1, 31.4, 4, "moved to the ionisation energy"], [8.2, 21.0, 2], [12.9, 38.4, 4], [13.7, 26.2, 2], [13.9, 39.1, 4], [14.2, 29.0, 2], [14.9, 27.2, 8], [15.6, 24.8, 4], [16.0, 30.3, 4], [16.9, 30.2, 2], [17.3, 24.2, 2], [18.9, 34.6, 4], [22.9, 41.7, 4], [26.2, 36.3, 6], [28.3, 44.2, 4], [30.5, 345.3, 10], [32.3, 53.6, 2], [121.7, 166.7, 6], [177.8, 88.7, 2], [305.5, 435.9, 20]], "BEB_cross_section_Å²": {"8 eV": 0.157, "10 eV": 1.69, "12 eV": 3.13, "15 eV": 5.37, "20 eV": 11.1, "30 eV": 19.3, "50 eV": 26.1, "70 eV": 27.4, "100 eV": 26.5, "200 eV": 20.9, "500 eV": 12.4, "1000 eV": 7.57}, "its_peak": {"eV": 72, "Å²": 27.4}, "BEB_rate_coefficient_for_Maxwellian_electrons_m³_per_s": {"kT = 2 eV": {"value": 1.7e-15, "with_the_methods'_highest_and_lowest_ionisation_energies": [1.7e-15, 1.8e-15]}, "kT = 3 eV": {"value": 9.4e-15, "with_the_methods'_highest_and_lowest_ionisation_energies": [9.2e-15, 9.8e-15]}, "kT = 5 eV": {"value": 4.6e-14, "with_the_methods'_highest_and_lowest_ionisation_energies": [4.6e-14, 4.7e-14]}, "kT = 10 eV": {"value": 2.1e-13, "with_the_methods'_highest_and_lowest_ionisation_energies": [2e-13, 2.1e-13]}}, "on_G₀W₀'s_levels": {"G₀W₀_levels_[binding_eV,kinetic_eV,electrons,make-up]": [[7.9, 33.8, 4, "79% C 2p"], [8.3, 24.2, 2, "64% Ga 4s"], [11.6, 39.2, 4, "82% C 2p"], [12.5, 40.5, 4, "87% C 2p"], [12.7, 26.9, 2, "53% C 2p, 29% H 1s"], [13.3, 29.8, 2, "60% C 2p, 38% H 1s"], [13.9, 27.8, 8, "61% C 2p, 36% H 1s"], [14.5, 25.4, 4, "65% C 2p, 31% H 1s"], [14.6, 31.6, 4, "65% C 2p, 25% H 1s"], [15.2, 32.3, 2, "75% C 2p"], [15.3, 23.6, 2, "75% C 2p"], [16.8, 34.5, 4, "71% C 2p"], [19.8, 45.4, 4, "41% C 2s, 34% C 2p"], [22.6, 55.3, 2, "37% C 2s, 30% C 2p"], [22.9, 39.8, 4, "53% C 2s, 28% H 1s"], [24.4, 74.8, 4, "52% C 2s, 21% C 2p"], [24.5, 318.4, 6, "88% Ga 3d"], [24.6, 352.2, 4, "99% Ga 3d"], [26.9, 40.4, 2, "66% C 2s, 22% C 2p"], [103.9, 165.6, 6, "100% Ga 3p", "DFT's"], [154.8, 87.9, 2, "100% Ga 3s", "DFT's"], [279.5, 435.4, 20, "99% C 1s", "DFT's"]], "BEB_cross_section_Å²": {"8 eV": 0.0512, "10 eV": 1.38, "12 eV": 2.77, "15 eV": 5.88, "20 eV": 12.7, "30 eV": 22.1, "50 eV": 29.3, "70 eV": 30.5, "100 eV": 29.4, "200 eV": 23.2, "500 eV": 13.7, "1000 eV": 8.37}, "its_peak": {"eV": 70, "Å²": 30.5}, "BEB_rate_coefficient_for_Maxwellian_electrons_m³_per_s": {"kT = 2 eV": 1.6e-15, "kT = 3 eV": 9.4e-15, "kT = 5 eV": 5e-14, "kT = 10 eV": 2.3e-13}, "agreement": "Its first level, at 7.88 eV, is 3% above ωB97M-V's vertical ionisation energy without its spin–orbit shift. Its peak is 11% above that on Hartree–Fock's levels, and its rate at kT = 3 eV is within 1% of theirs."}, "in_ωB97M-V": {"dipole_moment_D": 0.84, "mean_polarisability_Å³": 22.3}, "atoms_in_ωB97X-D3(BJ)_Å": "Ga 0.000 0.000 0.000; C 0.743 3.218 0.893; C -0.187 2.062 1.137; C -1.425 1.826 0.466; C -2.026 2.690 -0.608; C -2.019 0.659 1.034; C -3.355 0.078 0.662; C -1.149 0.174 2.057; C -1.410 -1.006 2.951; C -0.017 1.041 2.120; C 1.124 0.934 3.094; H 1.787 2.953 1.118; H 0.705 3.556 -0.153; H 0.478 4.080 1.528; H -2.658 3.482 -0.171; H -1.251 3.183 -1.213; H -2.659 2.105 -1.292; H -4.163 0.524 1.266; H -3.597 0.260 -0.396; H -3.385 -1.010 0.826; H -0.473 -1.480 3.280; H -1.961 -0.702 3.857; H -2.010 -1.775 2.444; H 1.317 -0.111 3.379; H 0.908 1.495 4.020; H 2.056 1.340 2.673", "run_times": ["ωB97X-D3(BJ) relaxations of a neutral species, with its vibrations, and its single points in four functionals and with spin–orbit coupling, and its ions at that structure, its Hartree–Fock orbitals and its dipole in small fields, in PySCF (26 atoms): 1,652 s on 16 vCPUs (Intel Xeon).", "ωB97X-D3(BJ) single points of a neutral and its cation, with the neutral's Hartree–Fock orbitals and G0W0 levels, in PySCF (26 atoms): 455 s on 16 vCPUs (AMD EPYC)."]}